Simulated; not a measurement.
{"formula": "AcScMoO6", "space_group": "P312", "property": "band gap", "method": {"name": "HSE06, without phonons or spin–orbit coupling, but for the values that name the coupling", "program": "dft", "known_error": "In our tests on 25 oxides of early transition metals to which it gave 2 to 4 eV, HSE06 missed the measured gap, mostly an edge of absorption, by 0.4 eV on average, and was usually too wide."}, "notes": ["The change that spin–orbit coupling makes to the gap is from HSE06 made self-consistent with it."], "structure": {"cell": {"a": 5.329, "c": 5.283}, "sites": [["Sc", "1a", 0, 0, 0], ["Ac", "1d", "1/3", "2/3", 0.5], ["Mo", "1e", "2/3", "1/3", 0], ["O", "6l", 0.3565, 0.0549, 0.7924]], "relaxed_in": "r²SCAN", "starting_structure": "a calculated one from the Alexandria database"}, "values": {"band_gap_eV": 3.87, "gap_type": "direct", "valence_top_at": "Γ", "conduction_bottom_at": "Γ", "least_direct_gap_eV": 3.87, "band_gap_with_spin_orbit_eV": 3.81, "least_direct_gap_with_spin_orbit_eV": 3.81}, "ground_state": {"method": "r²SCAN", "program": "dft", "energy_above_hull_meV_per_atom": 48, "band_gap_eV": 2.86, "band_gap_with_spin_orbit_eV": 2.82, "magnetic_order": "none"}, "run_times": {"this_property": ["HSE06 single point with band energies (9 atoms, 81 k-points, bands at 6 k-points): 39 s on 16 vCPUs (Intel Xeon).", "HSE06 single point (9 atoms, 4×4×4 k-mesh): 18 s on 16 vCPUs (Intel Xeon).", "HSE06+SOC single point (9 atoms, 4×4×4 k-mesh): 46 min on 16 vCPUs (Intel Xeon).", "Together these used 13 vCPU-hours."]}}